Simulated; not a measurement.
{"formula": "Li2MgSi", "space_group": "P-43m", "property": "point defect", "of": {"defect": "Li vacancy", "site": ["Li", "1a", 0, 0, 0]}, "method": {"name": "HSE06 supercell at one k-point, with the atoms held where r²SCAN left them after a search in PBEsol, and corrected for its size", "program": "VASP 6.6.1, with our DFT code for the band gap and the permittivities, and pydefect 0.10.1 for the correction"}, "notes": ["A shallow level's depth isn't the hybrid's own, since the model takes its mass and permittivity from the study in r²SCAN.", "The remaining notes are on the crystal's structure and ground state.", "A real form can lie above another if it is made at high pressure or temperature. DFT can also misrank two forms, as r²SCAN puts rutile above anatase, and hcp Co above bcc."], "caution": "Some of these results are doubtful; see the notes after them.", "structure": {"cell": {"a": 6.348}, "sites": [["Li", "1a", 0, 0, 0], ["Li", "3d", 0.5, 0, 0], ["Li", "4e", 0.227, 0.227, 0.227], ["Mg", "1b", 0.5, 0.5, 0.5], ["Mg", "3c", 0, 0.5, 0.5], ["Si", "4e", 0.7526, 0.7526, 0.7526]], "relaxed_in": "r²SCAN", "starting_structure": "a calculated one from the Materials Project"}, "values": {"host_band_gap_eV": 0.49, "stable_charges": [0, -1], "transition_levels": [{"charges": "0/-1", "above_valence_band_eV": 0.0, "below_conduction_band_eV": 0.49, "kind": "shallow acceptor"}]}, "ground_state": {"method": "r²SCAN", "program": "our DFT code", "energy_above_hull_meV_per_atom": 7, "magnetic_order": "none"}, "notes_on_the_results": {"notes": ["Charges from +1 to −1 were calculated, in a supercell of 64 atoms whose images lie 11.0 Å apart. There, at one mean-value k-point, away from Γ, VASP relaxed 14 defect structures with PBEsol, and then, with r²SCAN, the best at each charge that the defect held. A relaxation stops, often at its first step in the second functional, once it is predicted to gain under 4 meV more in the first or 8 meV in the second, and that gain is counted. One that runs out of steps may have up to 50 meV left. The size correction (after Kumagai and Oba) uses a static permittivity of 25, from our DFT code's perturbation theory with r²SCAN. That functional gives this crystal a direct gap of only 0.46 eV, so the permittivity is a rough one, from a coarse k-mesh that avoids the points of high symmetry. Of three sites it is on the one that is lowest at a charge of −1, by 0.00 and 0.49 eV in PBEsol. Its other charges were started only there, and on another site its levels may differ.", "VASP then ran HSE06 on two of the defect's structures and on the perfect cell, with the atoms held. Those are the states that were stable in r²SCAN or might become so, and the hybrid hasn't tested any other charge. The valence-band top is the perfect cell's highest level, moved by r²SCAN's step from its k-point to the true top, and the gap of 0.5 eV is HSE06's by our DFT code.", "As the Fermi level rises through the gap, the defect's charge goes from 0 to −1. (0/−1) is shallow: no deeper state of its hole was found, and a hydrogen-like model with a calculated band mass of 0.27 free-electron masses binds it by under 0.01 eV. No positive state was found to be stable in the gap.", "Counting from the valence-band top, the study from r²SCAN's energies, in the same gap, has (0/−1) shallow, under 0.01 eV from the valence-band top by a hydrogen-like model.", "At a charge of −1, its 4 nearest Li (at first 2.50 Å away) move about 0.7 Å inwards, and its 4 nearest Si (at first 2.72 Å away) move by under 0.05 Å on average.", "In HSE06 some of the charge is in a band at a charge of 0, so that state is left out.", "These further numbers aren't settled. A state at a charge of 0 isn't counted, since some of the charge is in a band. If it is counted, then by HSE06's own states, at 0 and −1, (0/−1) lies 0.35 eV inside the valence band. The energy of so spread a hole depends on the cell. At its one k-point, the perfect crystal's highest filled level lies 0.56 eV below the valence-band top, and the hole gains up to 0.13 eV by exchange with itself.", "The remaining notes are on the crystal's structure and ground state.", "The crystal lies 7 meV per atom above another structure of this formula, one from our own calculations in space group P6_3mc.", "In r²SCAN, a gap as narrow as this crystal's is often half the real one, or less."], "on_the_method": {"known_error": "This sort of defect wasn't checked systematically, but donors' levels deeper than 0.1 eV were 0.3 eV from measured ones on average, and anion vacancies' 0.5 eV."}}, "run_times": {"this_property": ["Our DFT code, r²SCAN single point (16 atoms, 54 k-points): 8 s on 4 vCPUs (AMD EPYC).", "Our DFT code, HSE06 single point with band energies (16 atoms, 54 k-points, bands at 2 k-points): 37 s on 16 vCPUs (AMD EPYC).", "Our DFT code, r²SCAN single point with band energies (16 atoms, 5×5×5 k-mesh, bands at 4 k-points): 8 s on 4 vCPUs (AMD EPYC).", "Our DFT code, r²SCAN DFPT permittivity and Born charges with their ground state (16 atoms, 32 k-points): 2.0 min on 4 vCPUs (AMD EPYC).", "Our DFT code, r²SCAN DFPT Γ-point phonons with their ground state (16 atoms, 32 k-points): 2.8 min on 16 vCPUs (AMD EPYC).", "pydefect, finite-size charge corrections, 14 runs: 2 to 3 s each on 4 vCPUs (AMD EPYC), summing to 36 s.", "Its runs, timed or not, include those on the perfect crystal, and the semilocal search for the defect's structures."]}}